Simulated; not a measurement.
{"formula": "FeRu2(CO)6Cl6·3H2O", "space_group": "P-1", "property": "orbital make-up of the electronic states", "method": {"name": "r²SCAN+U+rVV10 (U = 2.5 eV on Fe), with Löwdin's projections of the states", "program": "our DFT code", "known_error": "In our tests on eleven compounds of Cr to Ni, VASP's U, which acts on other orbitals than our DFT code's, gave the d states 1 to 9 points more of the valence edge, in one made the lowest empty state another band's, and moved the d states' centre up by up to 0.4 eV and the anion's p down by up to 0.6 in the five where those were compared, while another choice of orbitals often changes a share by 10 to 60% of itself."}, "notes": ["Our DFT code projects the states on free atoms' orbitals, made orthogonal by Löwdin's method, and our own script averages over energy, so counts and shares are approximate.", "A shell's centre is the mean energy of the middle 80% of its filled states, over all its element's atoms, and its marks are the means around their 10% and 90% points. Its count includes its share of the bonds, so a formally empty shell has one too.", "What a shell has below the lowest energy that is counted, as in the 2s bands of N, O and F, is left out, so its count can be short.", "Energies are from the valence-band top, and states are counted down to −12 eV. A shell may have gaps between its marks, so its centre is a mean and needn't be a level. Weight in a distant band can pull a mark far out, and the centre too.", "The U lowers the filled states of the shell that it acts on and raises the empty ones, so these figures depend on its size.", "The shares of the highest filled and the lowest empty state are means over any states that are degenerate with them. Those within 0.3 eV can differ, since a flatter band nearby can outweigh that state.", "The rest of the states lies in shells that aren't named, such as most elements' outer s, or in no orbital, as between the atoms. Most metals' empty p shells aren't projected on, so their neighbours' counts and shares take in part of that weight.", "The remaining notes are on the crystal's structure and ground state.", "In our tests on oxides, the gap in r²SCAN with a U missed measured ones by 0.5 eV on average, and was about as often too wide as too narrow.", "r²SCAN+U+rVV10 can choose the wrong magnetic order, or give one to a crystal that really has none."], "caution": "The crystal's structure or ground state is in some doubt; see the notes after the results.", "structure": {"cell": {"a": 6.751, "b": 11.708, "c": 12.424, "alpha": 103.58, "beta": 99.91, "gamma": 96.56}, "sites": [["Fe", "2i", 0.239, 0.363, 0.1634], ["Ru", "2i", 0.0352, 0.0956, 0.2314], ["Ru", "2i", 0.1937, 0.6485, 0.3476], ["H", "2i", 0.1098, 0.368, 0.9407], ["H", "2i", 0.2603, 0.4892, 1.0038], ["H", "2i", 0.3273, 0.6796, 0.0839], ["H", "2i", 0.4218, 0.7383, 0.8044], ["H", "2i", 0.4341, 0.695, 0.917], ["H", "2i", 0.5222, 0.6317, 0.0522], ["C", "2i", 0.0246, 0.2854, 0.6], ["C", "2i", 0.095, 0.0259, 0.3519], ["C", "2i", 0.1593, 0.0406, 0.8468], ["C", "2i", 0.2287, 0.5678, 0.4627], ["C", "2i", 0.2471, 0.0365, 0.1637], ["C", "2i", 0.3811, 0.7834, 0.4367], ["O", "2i", 0.1269, 0.9802, 0.4229], ["O", "2i", 0.1558, 0.2426, 0.5712], ["O", "2i", 0.2259, 0.4044, 0.0027], ["O", "2i", 0.2453, 0.5201, 0.5328], ["O", "2i", 0.2787, 0.1226, 0.8897], ["O", "2i", 0.3744, 0.0041, 0.122], ["O", "2i", 0.3791, 0.6318, 0.0225], ["O", "2i", 0.4854, 0.2807, 0.1353], ["O", "2i", 0.492, 0.8668, 0.4866], ["Cl", "2i", 0.0383, 0.8106, 0.9244], ["Cl", "2i", 0.0346, 0.5231, 0.781], ["Cl", "2i", 0.1409, 0.7525, 0.198], ["Cl", "2i", 0.2283, 0.817, 0.6841], ["Cl", "2i", 0.2692, 0.2793, 0.3326], ["Cl", "2i", 0.4612, 0.5602, 0.2656]], "relaxed_in": "r²SCAN+U+rVV10 (U = 2.5 eV on Fe)", "starting_structure": "a measured one from the Crystallography Open Database"}, "values": {"filled_shells": {"Fe 3d": {"electrons_per_atom": 6.2, "centre_eV": -3.21, "lower_mark_eV": -5.4, "upper_mark_eV": -0.2}, "Ru 4d": {"electrons_per_atom": 6.8, "centre_eV": -3.78, "lower_mark_eV": -7.9, "upper_mark_eV": -1.4}, "H 1s": {"electrons_per_atom": 0.4, "centre_eV": -8.14, "lower_mark_eV": -9.0, "upper_mark_eV": -4.8}, "C 2p": {"electrons_per_atom": 2.0, "centre_eV": -6.88, "lower_mark_eV": -8.4, "upper_mark_eV": -5.3}, "O 2p": {"electrons_per_atom": 4.6, "centre_eV": -6.34, "lower_mark_eV": -9.3, "upper_mark_eV": -2.8}, "Cl 3p": {"electrons_per_atom": 5.5, "centre_eV": -2.56, "lower_mark_eV": -4.2, "upper_mark_eV": -1.2}}, "shares_within_0.3_eV_of_the_valence_band_top_percent": {"Fe 3d": 88, "Cl 3p": 9, "Ru 4d": 1, "the rest": 1}, "shares_within_0.3_eV_of_the_conduction_band_bottom_percent": {"Ru 4d": 29, "C 2p": 25, "Cl 3p": 15, "O 2p": 11, "Fe 3d": 1, "the rest": 19}, "shares_of_the_highest_filled_state_percent": {"Fe 3d": 88, "Cl 3p": 9, "Ru 4d": 1, "O 2p": 1, "the rest": 1}, "shares_of_the_lowest_empty_state_percent": {"Ru 4d": 30, "C 2p": 23, "Cl 3p": 14, "O 2p": 10, "Fe 3d": 2, "the rest": 20}, "other_spins_edge_below_the_valence_band_top_eV": 0.89, "other_spins_edge_above_the_conduction_band_bottom_eV": 0.02, "top_and_bottom_have_opposite_spins": false}, "ground_state": {"method": "r²SCAN+U+rVV10", "program": "our DFT code", "energy_above_hull_meV_per_atom": 25, "magnetic_order": "ferromagnetic", "kind_of_order_is_decided_in_this_method": false}, "notes_on_the_results": {"notes": ["The remaining notes are on the crystal's structure and ground state.", "The magnetic order is undecided, since the lowest states are too close to rank with confidence.", "The electrons with a U may settle in several states, and this is the lowest that a search found in this cell."]}, "run_times": {"this_property": ["Our DFT code, r²SCAN+U+rVV10 single point with density of states (60 atoms, 36 k-points, 225-point k-mesh for the density of states, spin-polarised): 6.0 min on 16 vCPUs (AMD EPYC)."]}}